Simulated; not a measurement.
{"formula": "LaY3Al8", "space_group": "R3m", "property": "optical response and colour of a metal", "method": {"name": "r²SCAN", "program": "dft", "known_error": "In our tests on 21 metals, its reflectance near 633 nm missed the measured one by 4 percentage points in the median, but by 19 to 28 in copper, TiN and AuAl₂, and in an earlier test by 38 in VN."}, "notes": ["The spectrum is that of independent particles, without local fields or spin–orbit coupling. The free electrons' damping isn't calculated, but taken as 0.1 eV. The transitions between bands are smeared by 0.1 eV, and their lifetimes, which would smooth peaks and dips, are left out.", "A reflectance is a flat surface's at normal incidence, and the colour is that of its mirror reflection in daylight. They and ε are means over polarisations. The film is free-standing and has that mean ε, and the sunlight is AM1.5G. The sphere is far smaller than the wavelength, and a value for a range is a mean over photon energy. The dip is the lowest clear local minimum from 390 to 750 nm, and its place is only rough.", "r²SCAN misplaces the f levels of La, so the transitions from or to them are unreliable.", "The lowest plasmon is taken as the first energy at which ε₁ rises through zero with an ε₂ under 2, or under 5 if that zero is sharp. The strongest peak of energy loss can lie far higher. Over 8 eV ε₁ often grazes zero, so the plasmon can be many eV wide, and another zero could have counted. Its energy hasn't been tested against measurement."], "values": {"unscreened_plasma_energy_of_free_electrons_eV": 3.12, "least_unscreened_plasma_energy_over_polarisations_eV": 2.97, "polarisation_of_plasmon_and_onset": "none, as they are those of the mean ε", "lowest_plasmon_eV": 14.07, "interband_onset_eV": null, "reflectance_percent": {"450 nm": 56, "550 nm": 62, "633 nm": 62, "650 nm": 62}, "permittivity_at_633_nm": {"ε1": -2.1, "ε2": 32}, "dip_in_reflectance": {"wavelength_nm": 400, "reflectance_percent": 53}, "interband_ε2": {"0.5 eV": 47, "0.75 eV": 41, "1 eV": 37, "1.25 eV": 33, "1.5 eV": 33, "2 eV": 31, "3 eV": 16, "5 eV": 6.9}, "plasmonic_quality_−ε1/ε2_at_633_nm": 0.07, "colour_CIELAB": {"L*": 83, "a*": -1, "b*": 5, "C*": 5}, "sunlight_absorbed_by_an_opaque_piece_percent": 40, "daylight_through_a_10_nm_film_percent": 16, "width_of_hyperbolic_range_eV": 0.0, "absorption_of_a_small_sphere_in_water_um2_per_um3": {"400 to 700 nm": 13, "700 to 1350 nm": 3.8}, "mean_interband_ε2_from_800_to_2500_nm": 38}, "structure": {"cell": {"a": 5.605, "c": 27.489}, "sites": [["La", "3a", 0, 0, 0], ["Y", "3a", 0, 0, 0.125], ["Y", "3a", 0, 0, 0.5003], ["Y", "3a", 0, 0, 0.6251], ["Al", "3a", 0, 0, 0.3121], ["Al", "3a", 0, 0, 0.813], ["Al", "9b", 0.1662, 0.8338, 0.3977], ["Al", "9b", 0.1673, 0.8327, 0.8944]], "relaxed_in": "r²SCAN", "starting_structure": "a calculated one from the Alexandria database"}, "ground_state": {"method": "r²SCAN", "program": "dft", "energy_above_hull_meV_per_atom": 15, "magnetic_order": "none"}, "notes_on_the_results": {"notes": ["The free electrons' plasma energy is 3.12 eV (3.2 across c and 3.0 along c). The mean ε₁ first rises through zero at 0.63 eV, but with an ε₂ of 51 that is too damped to count as a plasmon. The lowest zero that is sharp, or has little loss, is the plasmon at 14.07 eV.", "The mean ε₂ of the transitions between bands is already over 1 at 0.3 eV, the lowest energy that is looked at, so no onset is given. A clear window, in which it stays under 1 just above the plasmon, is looked for only where the plasmon lies under 5 eV.", "The absorption of a small sphere of it in water has no strong, clear peak between 0.5 and 5 eV, but rises to 66 μm² per μm³ by 5 eV. The sphere's plasmon needs ε₁ near −3.5 and a small ε₂.", "From 0.59 eV to 0.64 eV, ε₁ is negative for one polarisation and positive for another. But to count as hyperbolic it has to be larger in size than ε₂ in both, and no such range is 0.05 eV wide. Within that stretch it comes nearest at 0.61 eV, where ε is −0.40 + 51i across c and 0.37 + 54i along c."]}, "run_times": {"this_property": ["r²SCAN single point with independent-particle optics (12 atoms, 256 k-points, 135 bands, k·p interpolation between the k-points): 88 s on 4 vCPUs (AMD EPYC)."]}}